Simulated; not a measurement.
{"formula": "BaCaSn", "space_group": "Pnma", "property": "Bader charges", "method": {"name": "r²SCAN, with Bader's analysis of the density", "program": "our DFT code", "known_error": "In our tests on over 100 crystals, our DFT code's and VASP's mean charges of an element differed by 0.01 e in the median, and by about 0.3 e at most, in perchlorates, where our DFT code's match a calculation with all the electrons."}, "notes": ["A Bader charge is not an oxidation state: in a salt it's usually smaller, and in an alloy it also counts how the atoms share the space.", "Our own script averages the atoms' charges, and gives any maximum of the density on a bond between two like atoms of a non-metal or metalloid to those atoms.", "The values leave out spin–orbit coupling."], "structure": {"cell": {"a": 8.898, "b": 5.318, "c": 9.674}, "sites": [["Ba", "4c", 0.0207, 0.25, 0.1818], ["Ca", "4c", 0.1441, 0.25, 0.5728], ["Sn", "4c", 0.2768, 0.25, 0.8928]], "relaxed_in": "r²SCAN", "starting_structure": "a calculated one from the Materials Project"}, "values": {"mean_charges_e": {"Ba": 1.17, "Ca": 1.31, "Sn": -2.47}, "mean_basin_volumes_Å3": {"Ba": 33.5, "Ca": 17.7, "Sn": 63.3}}, "ground_state": {"method": "r²SCAN", "program": "our DFT code", "energy_above_hull_meV_per_atom": 0, "magnetic_order": "none"}, "notes_on_the_results": {"notes": ["The remaining notes are on the crystal's structure and ground state.", "At its size, the gap in r²SCAN is typically 20 to 40% too narrow, by our tests, and can be under half the real one."]}, "run_times": {"this_property": ["Our DFT code, r²SCAN single point with Bader charges (12 atoms, 90 k-points): 34 s on 4 vCPUs (AMD EPYC)."]}}